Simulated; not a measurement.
{"molecule": "TiCl(NH3)", "what": "The cross section and rate for the ionisation of amminechlorotitanium by electrons, with its polarisability, in the gas", "formula": "H3ClNTi", "ligands": {"NH3": "ammine"}, "about": "Each species is calculated as one molecule in vacuum, in its lowest form found. Molecules are chosen to fill series, and some have never been made.", "series": ["The ions of MCl(NH3), in the gas", "The ions of TiClₙ(NH3), in the gas"], "method": {"structure": "The lowest form found of the neutral, a quartet, from starts that the learned potential OrbMol-v2 proposed. It was relaxed in ωB97X-D3(BJ), in PySCF.", "cross_section": "The binary-encounter-Bethe (BEB) model of Kim and Rudd (Phys. Rev. A 50, 3954), a formula with no fitted constant, on the binding and kinetic energies of Hartree–Fock orbitals from PySCF 2.15.1. Those are in def2-TZVP. The level with the largest share (95%) of the orbital that ωB97X-D3(BJ)'s ion lacks is moved to ωB97M-V's vertical ionisation energy, as is any that lies above that, and the others keep Hartree–Fock's energies, which are often too deep. The rates depend strongly on those levels, so they're rougher than the peak. It's the total over all the ions that a collision gives, but leaves out excitation followed by autoionisation. Orbitals of like energies are listed together. Atoms beyond Ne have that basis uncontracted, and SBKJC core potentials, after Huo and Kim (Chem. Phys. Lett. 319, 576). Ionisation from those cores is left out.", "on_G₀W₀'s_levels": "The same sum, on ωB97X-D3(BJ)'s orbitals in that basis, with their binding energies from PySCF's G₀W₀ (density-fitted, by analytic continuation), and with no level moved. Each estimates a band of the photoelectron spectrum, without spin–orbit coupling, though beyond about 20 eV a real band often breaks up into satellites. Levels that DFT puts deeper than 40 eV only keep DFT's energies, and are marked so. A level's make-up is Löwdin's, in the free atoms' orbitals. Each spin has levels of its own, which only roughly stand for the ion's multiplets.", "dipole_and_polarisability": "ωB97M-V without its VV10 term, in PySCF, with all electrons in x2c-TZVPPall and diffuse functions. The polarisability is the electronic part alone, from the dipole in small static fields."}, "checks_against_measurements": ["On 1 measured peak cross section of a transition metal's compound, BEB on Hartree–Fock's levels is off by 0.30 Å² (2.0%), but that is too few to judge. BEB on G₀W₀'s levels is off by 9.7%.", "The rates, and the cross sections away from the peak, aren't checked.", "On 23 measured first photoelectron bands of transition metals' compounds (mostly closed shells), G₀W₀ is off by a mean of 0.25 eV (2.6%) and at most 0.7 eV, which passes the limit of 5% that was set beforehand. Their deeper levels aren't checked.", "On 16 measured polarisabilities (of hydrides, halides, three metallocenes and OsO4), ωB97M-V is off by a mean of 0.31 Å³ (3.6%), which passes the limit of 6% that was set beforehand, as do its trends. It had no case like this one, so this counts as unchecked."], "doubts": ["Some of these results are doubtful; see the notes after them."], "vertical_ionisation_energy_eV": {"ωB97M-V": 5.95, "PBE0-D3(BJ)": 6.18, "r²SCAN-D4": 6.23, "B2GP-PLYP-D3(BJ)": 6.02, "CCSD(T)": 6.03}, "Hartree–Fock_orbitals_[binding_eV,kinetic_eV,electrons]": [[5.6, 20.5, 1, "moved to the ionisation energy"], [9.4, 76.3, 2], [10.5, 21.9, 2], [11.0, 44.5, 2], [11.4, 25.4, 2], [15.3, 42.1, 2], [19.6, 36.0, 4], [26.7, 15.2, 2], [33.6, 49.4, 2], [44.9, 64.6, 3], [49.6, 64.6, 3], [75.3, 36.6, 1], [79.2, 36.6, 1], [425.4, 601.8, 2]], "BEB_cross_section_Å²": {"8 eV": 0.621, "10 eV": 1.18, "12 eV": 2.11, "15 eV": 3.76, "20 eV": 5.95, "30 eV": 8.74, "50 eV": 10.7, "70 eV": 11.0, "100 eV": 10.5, "200 eV": 8.22, "500 eV": 4.81, "1000 eV": 2.91}, "its_peak": {"eV": 66, "Å²": 11.0}, "BEB_rate_coefficient_for_Maxwellian_electrons_m³_per_s": {"kT = 2 eV": {"value": 1.6e-15, "with_the_methods'_highest_and_lowest_ionisation_energies": [1.3e-15, 1.6e-15]}, "kT = 3 eV": {"value": 6.8e-15, "with_the_methods'_highest_and_lowest_ionisation_energies": [6.1e-15, 6.8e-15]}, "kT = 5 eV": {"value": 2.7e-14, "with_the_methods'_highest_and_lowest_ionisation_energies": [2.6e-14, 2.7e-14]}, "kT = 10 eV": {"value": 1e-13, "with_the_methods'_highest_and_lowest_ionisation_energies": [9.7e-14, 1e-13]}}, "on_G₀W₀'s_levels": {"G₀W₀_levels_[binding_eV,kinetic_eV,electrons,make-up]": [[5.9, 36.4, 1, "55% Ti 4s, 41% Ti 3d"], [6.2, 92.7, 2, "91% Ti 3d"], [10.0, 23.3, 4, "93% Cl 3p"], [10.6, 26.8, 2, "89% Cl 3p"], [14.1, 43.0, 2, "84% N 2p"], [18.8, 36.8, 4, "66% N 2p, 31% H 1s"], [22.3, 15.4, 2, "92% Cl 3s"], [29.9, 50.2, 2, "60% N 2s, 35% H 1s"], [39.4, 64.3, 2, "100% Ti 3p"], [40.3, 63.4, 1, "98% Ti 3p", "DFT's"], [42.2, 64.3, 3, "99% Ti 3p", "DFT's"], [65.1, 36.3, 1, "99% Ti 3s", "DFT's"], [67.3, 36.5, 1, "99% Ti 3s", "DFT's"], [394.1, 601.4, 2, "100% N 1s", "DFT's"]], "BEB_cross_section_Å²": {"8 eV": 0.766, "10 eV": 1.48, "12 eV": 2.87, "15 eV": 4.83, "20 eV": 7.36, "30 eV": 10.6, "50 eV": 12.8, "70 eV": 13.0, "100 eV": 12.4, "200 eV": 9.65, "500 eV": 5.63, "1000 eV": 3.4}, "its_peak": {"eV": 64, "Å²": 13.0}, "BEB_rate_coefficient_for_Maxwellian_electrons_m³_per_s": {"kT = 2 eV": 2e-15, "kT = 3 eV": 8.7e-15, "kT = 5 eV": 3.4e-14, "kT = 10 eV": 1.2e-13}, "agreement": "Its first level, at 5.88 eV, is 1% below ωB97M-V's vertical ionisation energy. Its peak is 19% above that on Hartree–Fock's levels, and its rate at kT = 3 eV is 28% above theirs."}, "in_ωB97M-V": {"dipole_moment_D": 8.89, "mean_polarisability_Å³": 15.9}, "atoms_in_ωB97X-D3(BJ)_Å": "Ti 0.000 0.000 0.000; Cl -0.136 -2.270 0.376; N 0.137 2.240 -0.371; H -0.635 2.738 0.067; H 0.112 2.456 -1.365; H 1.000 2.627 0.003", "notes_on_the_results": {"doubts": ["The doublet of TiCl(NH3) lies too close to its quartet to be sure of its spin.", "In r²SCAN-D4, TiCl(NH3)⁺ at the neutral's structure slid away from the electronic state that it started in."]}, "run_times": ["ωB97X-D3(BJ) relaxations of a neutral species, with its vibrations, and its single points in four functionals and with spin–orbit coupling, and its ions at that structure, its Hartree–Fock orbitals and its dipole in small fields, in PySCF (6 atoms): 1,130 s on 4 vCPUs (AMD EPYC).", "ωB97X-D3(BJ) single points of a neutral and its cation, with the neutral's Hartree–Fock orbitals and G0W0 levels, in PySCF (6 atoms): 81 s on 4 vCPUs (Intel Xeon)."]}